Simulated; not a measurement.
{"formula": "CaAl2O4", "space_group": "P2_1/c", "property": "orbital make-up of the electronic states", "method": {"name": "r²SCAN, with Löwdin's projections of the states", "program": "our DFT code", "known_error": "In our tests on 61 crystals, our DFT code and VASP agreed within 0.05 eV on a centre and 1 point on a share nine times in ten, but another choice of orbitals often changes a share by 10 to 60% of itself, and typically moves a centre by 0.1 eV, or by 0.3 for an early metal's d and 0.7 for a metal's p."}, "notes": ["Our DFT code projects the states on free atoms' orbitals, made orthogonal by Löwdin's method, and our own script averages over energy, so counts and shares are approximate.", "A shell's centre is the mean energy of the middle 80% of its filled states, over all its element's atoms, and its marks are the means around their 10% and 90% points. Its count includes its share of the bonds, so a formally empty shell has one too.", "What a shell has below the lowest energy that is counted, as in the 2s bands of N, O and F, is left out, so its count can be short.", "Energies are from the valence-band top, and states are counted down to −12 eV. A shell may have gaps between its marks, so its centre is a mean and needn't be a level. Weight in a distant band can pull a mark far out, and the centre too.", "The shares of the highest filled and the lowest empty state are means over any states that are degenerate with them. Those within 0.3 eV can differ, since a flatter band nearby can outweigh that state.", "The empty d shell of Ca is projected on for the shares, and not for the counts.", "The d shell of Ca is wide enough to take in part of the neighbours' states, so its weight in the filled states can be too high.", "The remaining notes are on the crystal's structure and ground state.", "The measured crystal that matches it was made under high pressure, and may be only metastable at normal pressure.", "A real form can lie above another if it is made at high pressure or temperature. DFT can also misrank two forms, as r²SCAN puts rutile above anatase, and hcp Co above bcc.", "The gap in r²SCAN is typically 20 to 30% too narrow, by our tests."], "caution": "Some of these results are doubtful; see the notes after them.", "structure": {"cell": {"a": 7.937, "b": 8.604, "c": 10.273, "beta": 95}, "sites": [["Ca", "4e", 0.0008, 0.2141, 0.128], ["Ca", "4e", 0.4653, 0.2413, 0.146], ["Al", "4e", 0.1787, 0.5559, 0.1388], ["Al", "4e", 0.2255, 0.059, 0.3682], ["Al", "4e", 0.2934, 0.6082, 0.6162], ["Al", "4e", 0.304, 0.0976, 0.8901], ["O", "4e", 0.0212, 0.5155, 0.8301], ["O", "4e", 0.151, 0.7424, 0.0726], ["O", "4e", 0.2147, 0.0654, 0.0393], ["O", "4e", 0.23, 0.2442, 0.2922], ["O", "4e", 0.2712, 0.0778, 0.5376], ["O", "4e", 0.2844, 0.5752, 0.2973], ["O", "4e", 0.3495, 0.5665, 0.7824], ["O", "4e", 0.4886, 0.6578, 0.5612]], "relaxed_in": "r²SCAN", "starting_structure": "a measured one from the Crystallography Open Database"}, "values": {"filled_shells": {"Al 3p": {"electrons_per_atom": 0.7, "centre_eV": -2.83, "lower_mark_eV": -4.1, "upper_mark_eV": -1.3}, "O 2p": {"electrons_per_atom": 5.3, "centre_eV": -1.78, "lower_mark_eV": -4.0, "upper_mark_eV": -0.3}}, "shares_within_0.3_eV_of_the_valence_band_top_percent": {"O 2p": 96, "Ca 3d": 2, "Al 3p": 1, "the rest": 2}, "shares_within_0.3_eV_of_the_conduction_band_bottom_percent": {"O 2p": 3, "Al 3p": 3, "Ca 3d": 3, "the rest": 91}, "shares_of_the_highest_filled_state_percent": {"O 2p": 96, "Ca 3d": 2, "Al 3p": 1, "the rest": 1}, "shares_of_the_lowest_empty_state_percent": {"Ca 3d": 2, "Al 3p": 1, "O 2p": 1, "the rest": 95}}, "ground_state": {"method": "r²SCAN", "program": "our DFT code", "energy_above_hull_meV_per_atom": 10, "magnetic_order": "none"}, "notes_on_the_results": {"notes": ["The rest of the states lies in shells that aren't named, such as most elements' outer s, or in no orbital, as between the atoms. At the conduction-band bottom it is so large that the named shells are a poor description. Most metals' empty p shells aren't projected on, so their neighbours' counts and shares take in part of that weight.", "The remaining notes are on the crystal's structure and ground state.", "The crystal lies 10 meV per atom above another structure of this formula, one from the Materials Project in space group P2_1/m."]}, "run_times": {"this_property": ["Our DFT code, r²SCAN single point with density of states, 2 runs (56 atoms, 36 k-points, 294-point k-mesh for the density of states): 2.1 to 2.9 min each on 16 vCPUs (AMD EPYC).", "Of these, the runs added for the analysis of the shells (methods run: r²SCAN) used 46 vCPU-minutes.", "Of these, the runs added for the analysis of the band edges (methods run: r²SCAN) used 33 vCPU-minutes.", "A calculation may also rest on runs that weren't added for it."]}}